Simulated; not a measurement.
{"formula": "NaY(BH4)4", "space_group": "Cmcm", "property": "dielectric response", "method": {"name": "r²SCAN perturbation theory, at 0 K", "program": "dft", "known_error": "In our tests against measurements, in r²SCAN, electronic permittivities of main-group and closed-shell compounds were typically 4% too high (65 crystals)."}, "notes": ["Harmonic stretches of bonds to H lie several per cent above the real ones.", "The indices and the reflectance, at normal incidence, hold well below the gap and above the vibrations, and the polarisability is by Clausius and Mossotti's relation. A single permittivity is a mean over directions, and the single index and the reflectance follow from the mean electronic permittivity. The principal indices are listed lowest first, and the birefringence is their spread.", "Tensors have x along a and y in the plane of a and b, and a Born tensor is that of the atom at its site's listed position, with a row for each direction of the field. An element's sites are numbered in the structure's order.", "The listed frequencies are harmonic, at Γ and transverse, with each degenerate set given once, and a negative one is imaginary. Stability away from Γ wasn't calculated.", "The remaining notes are on the crystal's structure and ground state.", "The gap in r²SCAN is typically 20 to 30% too narrow, by our tests."], "structure": {"cell": {"a": 8.393, "b": 12.166, "c": 9.037}, "sites": [["Na", "4a", 0, 0, 0], ["Y", "4c", 0, 0.3496, 0.25], ["B", "8f", 0, 0.2316, 0.0286], ["B", "8g", 0.2424, 0.466, 0.25], ["H", "8f", 0, 0.1766, 0.5813], ["H", "8f", 0, 0.3296, 0.5046], ["H", "8g", 0.1374, 0.0197, 0.25], ["H", "8g", 0.2284, 0.867, 0.25], ["H", "16h", 0.1184, 0.2151, 0.1066], ["H", "16h", 0.1601, 0.4858, 0.1405]], "relaxed_in": "r²SCAN", "starting_structure": "a calculated one from the Materials Project"}, "values": {"static_permittivity": null, "electronic_permittivity": 2.38, "ionic_permittivity": null, "refractive_index": 1.54, "principal_refractive_indices": [1.541, 1.541, 1.55], "birefringence": 0.01, "reflectance_below_the_gap": 0.046, "electronic_polarisability_Å3_per_formula_unit": 17.4, "static_permittivity_tensor": null, "electronic_permittivity_tensor": [[2.4, 0, 0], [0, 2.37, 0], [0, 0, 2.37]], "born_charges_e": [{"site": "Na", "mean": 1.2, "tensor": [[1.2, 0, 0], [0, 1.26, -0.18], [0, 0.14, 1.13]]}, {"site": "Y", "mean": 2.71, "tensor": [[2.76, 0, 0], [0, 2.72, 0], [0, 0, 2.66]]}, {"site": "B1", "mean": 0.07, "tensor": [[0.11, 0, 0], [0, 0, 0.02], [0, -0.02, 0.1]]}, {"site": "B2", "mean": 0.08, "tensor": [[0.09, 0.07, 0], [-0.03, 0.1, 0], [0, 0, 0.04]]}, {"site": "H1", "mean": -0.18, "tensor": [[-0.05, 0, 0], [0, -0.23, 0.2], [0, 0.2, -0.27]]}, {"site": "H2", "mean": -0.27, "tensor": [[-0.1, 0, 0], [0, -0.46, 0.04], [0, 0.14, -0.25]]}, {"site": "H3", "mean": -0.24, "tensor": [[-0.44, 0.23, 0], [0.19, -0.16, 0], [0, 0, -0.11]]}, {"site": "H4", "mean": -0.28, "tensor": [[-0.29, 0.21, 0], [0.07, -0.45, 0], [0, 0, -0.1]]}, {"site": "H5", "mean": -0.28, "tensor": [[-0.25, 0.05, -0.1], [0.01, -0.21, -0.13], [-0.17, -0.1, -0.37]]}, {"site": "H6", "mean": -0.29, "tensor": [[-0.4, -0.1, -0.17], [-0.11, -0.19, 0], [-0.11, 0.05, -0.28]]}], "infrared_active_frequencies_cm-1": [45, 45, 59, 102, 102, 102, 117, 139, 170, 180, 185, 219, 231, 398, 418, 420, 451, 452, 473, 499, 528, 559, 588, 1090, 1092, 1106, 1113, 1119, 1121, 1195, 1196, 1201, 1224, 1272, 1275, 1288, 1288, 1290, 1299, 2304, 2312, 2325, 2327, 2327, 2342, 2355, 2357, 2359, 2365, 2530, 2555, 2582, 2586], "permittivity_that_each_adds": null, "other_optical_frequencies_cm-1": [-140, -93, -11, 38, 59, 59, 65, 71, 111, 146, 151, 159, 161, 168, 175, 182, 190, 194, 201, 213, 389, 408, 434, 434, 449, 456, 476, 485, 486, 492, 508, 527, 554, 583, 1089, 1091, 1091, 1096, 1103, 1109, 1110, 1111, 1121, 1125, 1194, 1197, 1198, 1227, 1268, 1270, 1271, 1272, 1285, 1287, 1287, 1288, 1292, 1297, 2304, 2308, 2316, 2321, 2321, 2330, 2330, 2341, 2342, 2354, 2354, 2358, 2371, 2372, 2529, 2557, 2583, 2584], "highest_polar_longitudinal_frequency_cm-1": 2589}, "ground_state": {"method": "r²SCAN", "program": "dft", "energy_above_hull_meV_per_atom": 15, "magnetic_order": "none"}, "notes_on_the_results": {"notes": ["The static permittivity is too unsure to count as a result. A vibration at Γ is imaginary, at 140i cm⁻¹, so in r²SCAN the crystal would distort, unless zero-point motion or heat holds it. The ions' response holds only at a minimum. Moving the atoms along the vibration at 140i cm⁻¹ would lower the space group to C2/c. As calculated, the static permittivity would be 14.0 along a, 4.01 along b and 6.60 along c, with a mean of 8.19.", "The lowest optical vibration's kinetic energy is 92% H, and the highest one's 91% H.", "By site, the lowest vibration's kinetic energy is 44% H6, 21% H4 and 17% H5.", "The structure's symmetry forbids piezoelectricity."]}, "run_times": {"this_property": ["r²SCAN DFPT Γ-point phonons, permittivity and Born charges with their ground state (44 atoms, 3×3×3 k-mesh, further k-points of its own for the field's response): 36 s on 16 vCPUs (AMD EPYC)."]}}